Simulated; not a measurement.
{"formula": "CsTeF5", "space_group": "Pnma", "property": "band gap under pressure", "method": {"name": "r²SCAN, from cells of slightly less and more volume with the shape and atoms relaxed, at 0 K", "program": "dft", "known_error": "In our tests of r²SCAN on nine mostly stiff crystals without moments, the gap's dE/d ln V was on average 1.0 eV from the measured one and its dE/dP 7 meV per GPa, though a soft crystal's error per GPa can be many times that."}, "notes": ["The slopes leave out spin–orbit coupling, which can change them.", "The remaining notes are on the crystal's structure and ground state.", "The gap of a halide in r²SCAN is typically 25 to 35% too narrow, by our tests."], "caution": "Some of these results are doubtful; see the notes after them.", "values": {"gap_slope_with_pressure_meV_per_GPa": -48.7, "gap_slope_with_log_volume_eV": 0.6, "least_direct_gap_slope_with_log_volume_eV": 0.6, "hydrostatic_bulk_modulus_GPa": 12.3}, "structure": {"cell": {"a": 10.187, "b": 6.659, "c": 8.269}, "sites": [["Cs", "4c", 0.1693, 0.25, 0.1344], ["Te", "4c", 0.069, 0.25, 0.6381], ["F", "4c", 0.2496, 0.25, 0.6937], ["F", "8d", 0.0702, 0.0382, 0.8071], ["F", "8d", 0.136, 0.0468, 0.4809]], "relaxed_in": "r²SCAN", "starting_structure": "a calculated one from the Materials Project"}, "ground_state": {"method": "r²SCAN", "program": "dft", "energy_above_hull_meV_per_atom": 0, "band_gap_eV": 5.48, "band_gap_with_spin_orbit_eV": 5.41, "magnetic_order": "none"}, "notes_on_the_results": {"notes": ["With 2% less and more volume (steps of 0.02 in ln V), and the shape and atoms relaxed, the pressure changes by +0.26 and −0.23 GPa, which is a bulk modulus of 12.3 GPa. Each 1% of volume changes a by 0.81%, b by 0.11% and c by 0.08%.", "The r²SCAN gap changes by −11 meV when squeezed and by +13 meV when stretched, so dE/d ln V is 0.60 eV and dE/dP is −48.7 meV per GPa.", "The gap stays direct, so the least direct gap has nearly the same slope.", "A slope of under 1 eV in the volume is within the method's error, so even its sign is unsure."]}, "run_times": {"this_property": ["r²SCAN relaxation in a fixed cell, 6 runs (28 atoms, 72 k-points): from 15 s (1 step) to 47 s (8 steps) on 16 vCPUs (AMD EPYC), summing to 2.9 min.", "r²SCAN single point with band energies, 3 runs (28 atoms, 24 k-points, bands at 33 k-points): 11 to 16 s each on 16 vCPUs (AMD EPYC), summing to 39 s.", "Together these used 57 vCPU-minutes."]}}